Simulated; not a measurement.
{"material": "amorphous Nb₁O₁.₅₂N₀.₆₅ on 4H-SiC", "family": "amorphous insulators on GaN and silicon carbide", "design": {"channel": "4H-SiC", "host": "Nb", "guest": null, "share": 0.1, "nitrogen": 0.3}, "what": "one cell of amorphous Nb₁O₁.₅₂N₀.₆₅", "formula": "Nb32N20O50", "method": "Quenched from the melt with the learned potential PET-MAD, which also gave the vibrations, and relaxed with its cell in r²SCAN (our DFT code). The gap with vibrations is from one snapshot, so its difference from the gap at rest is noisy. A gap is at Γ. It passes over one filled level for every 20 anions, and up to as many empty ones that are spread over fewer than ten atoms. Our DFT code is version 0.2.0, and VASP is version 6.6.1, in our patched build r10. PET-MAD gives forces in two ways, as the gradient of its energy and by a quicker direct prediction, which needn't agree with it. This cell was quenched with the gradient, and the glasses in the method's own check against measurements with the direct forces. The optical permittivity is from r²SCAN in VASP.", "check_against_measurements": {"summary": "Barriers for holes were compared with 18 photoemission values from three groups, mostly of simple oxides on GaN. A change of insulator within one group's values was 0.63 eV off, against 1.03 eV for predicting no change, but among the metal oxides alone it was hardly better than predicting no change. Barriers for electrons failed the same check (1.6 eV off, no better than no change), and oxynitrides, the interface's own dipole and the other properties are unchecked.", "properties": {"barrier for holes": {"bar": "missed, with an error in a change of 0.63 eV, where 0.5 was allowed and predicting no change gives 1.03", "least_change_taken_as_resolved": "0.65 eV"}}, "failed": {"barrier for electrons": "an error in a change of 1.63 eV, against a bar of 0.50 and 1.60 for predicting no change"}}, "known_limit": "Against 12 measured cases on GaN and SiC, ten of this method's conduction edges were within about 0.8 eV, as often high as low. MgO's was about 3 eV too low, and that of an oxide of Al and Ti 1.5 eV too high. So a change in the barrier for electrons between insulators was no better than predicting none.", "caveats": ["By our own rule, a cell is partly crystallised if its cations' strongest Bragg peak is over half a perfect crystal's. Glassy ones have 0.15 to 0.4 of it, and some lie between.", "The hybrid's gaps of these glasses can miss those of real films by about 2 eV either way. Silica's is 9.9 eV against a measured 8.9 (Afanas'ev and Stesmans, 2000), and MgO's barriers on GaN are 2.3 eV for holes and 0.1 for electrons, against a measured 1.2 and 2.8 (Supardan and colleagues, 2019)."], "quench_ps": 14.1, "partly_crystallised": false, "density_g_cm3": 4.294, "optical_permittivity_zz": 5.628, "gap_ev": {"r2scan": 2.636, "hse06": 3.441, "dielectric_dependent_pbe0": 3.634, "dielectric_dependent_pbe0_with_vibrations": 3.461}, "cations": {"Nb": {"anions_around": 5.469, "median_bond_angstrom": 1.996}}, "largest_force_left_ev_angstrom": 0.037, "structure_from_learned_potential": {"lattice_angstrom": [[11.667, 0.0, 0.0], [0.0, 11.667, 0.0], [0.0, 0.0, 11.667]], "sites_fractional": [["O", 0.0471, 0.6454, 0.7274], ["O", 0.7378, 0.5416, 0.9884], ["O", 0.0747, 0.8232, 0.0046], ["N", 0.2359, 0.9267, 0.7231], ["Nb", 0.9167, 0.9548, 0.6924], ["O", 0.4119, 0.6599, 0.275], ["N", 0.4754, 0.5, 0.5387], ["N", 0.8392, 0.9939, 0.8555], ["N", 0.3183, 0.1342, 0.6853], ["Nb", 0.0368, 0.2672, 0.7904], ["Nb", 0.688, 0.0752, 0.8772], ["Nb", 0.7719, 0.2252, 0.6266], ["O", 0.6209, 0.1327, 0.2309], ["O", 0.1569, 0.9632, 0.1944], ["Nb", 0.4116, 0.9875, 0.7458], ["O", 0.4582, 0.3433, 0.6935], ["O", 0.6724, 0.2168, 0.464], ["Nb", 0.9058, 0.6641, 0.6362], ["O", 0.209, 0.4672, 0.1043], ["O", 0.5837, 0.7002, 0.9195], ["N", 0.1082, 0.1655, 0.4943], ["N", 0.4898, 0.8327, 0.1138], ["O", 0.8274, 0.5654, 0.2629], ["O", 0.9105, 0.8983, 0.1058], ["Nb", 0.2034, 0.3583, 0.9836], ["O", 0.2068, 0.2771, 0.815], ["Nb", 0.7261, 0.6177, 0.8563], ["Nb", 0.0536, 0.8419, 0.1698], ["O", 0.4712, 0.1315, 0.8495], ["N", 0.018, 0.6843, 0.5098], ["O", 0.6699, 0.3662, 0.6166], ["N", 0.6307, 0.9785, 0.0137], ["N", 0.3772, 0.8785, 0.8855], ["N", 0.846, 0.0682, 0.5854], ["Nb", 0.321, 0.5718, 0.4856], ["Nb", 0.647, 0.5928, 0.5127], ["O", 0.6561, 0.8855, 0.2516], ["Nb", 0.5427, 0.7559, 0.248], ["Nb", 0.5255, 0.8495, 0.942], ["Nb", 0.2809, 0.5985, 0.1875], ["O", 0.2196, 0.7134, 0.8685], ["O", 0.0591, 0.371, 0.6543], ["Nb", 0.6913, 0.4709, 0.2436], ["N", 0.6265, 0.447, 0.3909], ["O", 0.2101, 0.2211, 0.072], ["Nb", 0.5478, 0.3492, 0.5077], ["Nb", 0.279, 0.1851, 0.4288], ["Nb", 0.9625, 0.0784, 0.4626], ["Nb", 0.5022, 0.5157, 0.7238], ["N", 0.0021, 0.7383, 0.2922], ["N", 0.8153, 0.5916, 0.5029], ["O", 0.1594, 0.4831, 0.869], ["O", 0.6087, 0.7045, 0.4138], ["O", 0.7868, 0.3333, 0.2459], ["N", 0.5865, 0.4099, 0.13], ["O", 0.2207, 0.3418, 0.4567], ["O", 0.8216, 0.747, 0.9093], ["O", 0.4585, 0.8825, 0.3478], ["N", 0.8497, 0.8128, 0.6567], ["N", 0.6234, 0.6196, 0.68], ["O", 0.3721, 0.5883, 0.7625], ["O", 0.8733, 0.2744, 0.7384], ["Nb", 0.914, 0.8724, 0.9418], ["Nb", 0.2551, 0.0743, 0.1208], ["O", 0.2205, 0.5366, 0.6064], ["Nb", 0.57, 0.9862, 0.1596], ["N", 0.3548, 0.7166, 0.5205], ["O", 0.0147, 0.4578, 0.3967], ["O", 0.2127, 0.8359, 0.4039], ["O", 0.9953, 0.9548, 0.3518], ["O", 0.0378, 0.3043, 0.9444], ["O", 0.2613, 0.1611, 0.2796], ["O", 0.4094, 0.0529, 0.1332], ["O", 0.8387, 0.5631, 0.7577], ["O", 0.404, 0.5759, 0.0671], ["O", 0.5707, 0.4826, 0.8693], ["O", 0.027, 0.8817, 0.8152], ["O", 0.8571, 0.1058, 0.3262], ["O", 0.2836, 0.0301, 0.4841], ["O", 0.3591, 0.3465, 0.9362], ["Nb", 0.1918, 0.5922, 0.7655], ["Nb", 0.0637, 0.8276, 0.4378], ["O", 0.4339, 0.2443, 0.4557], ["N", 0.0416, 0.9508, 0.5665], ["O", 0.7157, 0.1956, 0.9567], ["N", 0.0536, 0.1116, 0.7466], ["Nb", 0.7354, 0.1998, 0.316], ["O", 0.2396, 0.5511, 0.3389], ["Nb", 0.9386, 0.6003, 0.3781], ["Nb", 0.377, 0.2477, 0.7951], ["Nb", 0.0608, 0.3369, 0.5006], ["Nb", 0.2041, 0.8731, 0.8765], ["N", 0.4575, 0.9309, 0.6066], ["O", 0.575, 0.9391, 0.8084], ["O", 0.91, 0.259, 0.4906], ["O", 0.1912, 0.7208, 0.1574], ["Nb", 0.1713, 0.0591, 0.6448], ["O", 0.216, 0.0078, 0.9784], ["O", 0.6726, 0.1473, 0.7187], ["Nb", 0.5543, 0.5302, 0.0364], ["Nb", 0.3723, 0.877, 0.4778], ["O", 0.6209, 0.6254, 0.1713]]}, "structure_after_r2scan": {"lattice_angstrom": [[11.605, -0.075, -0.0], [-0.075, 11.912, -0.078], [-0.0, -0.078, 11.339]], "sites_fractional": [["O", 0.0449, 0.6366, 0.7332], ["O", 0.7307, 0.5436, 0.0001], ["O", 0.076, 0.8384, 0.0096], ["N", 0.2386, 0.932, 0.716], ["Nb", 0.915, 0.9511, 0.6851], ["O", 0.406, 0.6471, 0.3003], ["N", 0.4792, 0.5048, 0.5344], ["N", 0.8417, 0.9865, 0.8518], ["N", 0.3182, 0.1426, 0.6785], ["Nb", 0.0374, 0.2697, 0.7926], ["Nb", 0.6934, 0.0677, 0.8788], ["Nb", 0.7743, 0.2189, 0.6226], ["O", 0.6278, 0.1225, 0.2281], ["O", 0.16, 0.9714, 0.1969], ["Nb", 0.4093, 0.9975, 0.7463], ["O", 0.4582, 0.3536, 0.6896], ["O", 0.6765, 0.2206, 0.4571], ["Nb", 0.9084, 0.6581, 0.6355], ["O", 0.2037, 0.4693, 0.1124], ["O", 0.5852, 0.7027, 0.9122], ["N", 0.1069, 0.1653, 0.4882], ["N", 0.4881, 0.823, 0.1119], ["O", 0.8307, 0.5572, 0.2532], ["O", 0.904, 0.8898, 0.1113], ["Nb", 0.2059, 0.3604, 0.9888], ["O", 0.2094, 0.2797, 0.8175], ["Nb", 0.7242, 0.6122, 0.8596], ["Nb", 0.0481, 0.8491, 0.1843], ["O", 0.4647, 0.1383, 0.8515], ["N", 0.0261, 0.6671, 0.5108], ["O", 0.674, 0.3574, 0.6213], ["N", 0.6363, 0.9694, 0.016], ["N", 0.375, 0.8803, 0.884], ["N", 0.846, 0.0634, 0.5766], ["Nb", 0.3301, 0.5874, 0.478], ["Nb", 0.6489, 0.596, 0.5079], ["O", 0.6475, 0.8778, 0.261], ["Nb", 0.5339, 0.7507, 0.2518], ["Nb", 0.5241, 0.8469, 0.938], ["Nb", 0.2699, 0.6037, 0.1928], ["O", 0.2132, 0.7195, 0.8671], ["O", 0.0604, 0.3724, 0.6558], ["Nb", 0.6889, 0.4703, 0.2365], ["N", 0.6313, 0.4489, 0.3904], ["O", 0.219, 0.2229, 0.0695], ["Nb", 0.5515, 0.3517, 0.5121], ["Nb", 0.2849, 0.1867, 0.4323], ["Nb", 0.9644, 0.0769, 0.4522], ["Nb", 0.4979, 0.5262, 0.7205], ["N", 0.9939, 0.7356, 0.2968], ["N", 0.8182, 0.5862, 0.4983], ["O", 0.1734, 0.4855, 0.8711], ["O", 0.6126, 0.7099, 0.4143], ["O", 0.7786, 0.3301, 0.2319], ["N", 0.5715, 0.409, 0.1291], ["O", 0.2227, 0.3377, 0.458], ["O", 0.8256, 0.7428, 0.9032], ["O", 0.443, 0.8743, 0.3473], ["N", 0.8587, 0.8088, 0.637], ["N", 0.6266, 0.6215, 0.6785], ["O", 0.3756, 0.6026, 0.7728], ["O", 0.8754, 0.2694, 0.7393], ["Nb", 0.9153, 0.8684, 0.942], ["Nb", 0.2584, 0.075, 0.1197], ["O", 0.2308, 0.5396, 0.6036], ["Nb", 0.5695, 0.9779, 0.1637], ["N", 0.3596, 0.725, 0.536], ["O", 0.0119, 0.4451, 0.3893], ["O", 0.2001, 0.8278, 0.4218], ["O", 0.9935, 0.9433, 0.3449], ["O", 0.0401, 0.3139, 0.9503], ["O", 0.2759, 0.1674, 0.2777], ["O", 0.4112, 0.0406, 0.1315], ["O", 0.8358, 0.558, 0.7567], ["O", 0.3967, 0.5834, 0.0749], ["O", 0.574, 0.4847, 0.8648], ["O", 0.027, 0.8785, 0.8085], ["O", 0.8724, 0.112, 0.3085], ["O", 0.278, 0.0308, 0.4782], ["O", 0.3652, 0.3569, 0.9369], ["Nb", 0.1951, 0.5932, 0.7642], ["Nb", 0.0504, 0.8192, 0.453], ["O", 0.441, 0.2437, 0.4613], ["N", 0.0431, 0.9573, 0.5632], ["O", 0.7188, 0.1848, 0.9647], ["N", 0.0562, 0.1154, 0.7524], ["Nb", 0.7436, 0.1988, 0.3073], ["O", 0.2182, 0.5632, 0.345], ["Nb", 0.9419, 0.5897, 0.373], ["Nb", 0.3788, 0.2559, 0.7947], ["Nb", 0.0613, 0.3344, 0.4977], ["Nb", 0.2022, 0.8755, 0.8747], ["N", 0.4619, 0.9481, 0.6026], ["O", 0.5709, 0.9471, 0.809], ["O", 0.9089, 0.2543, 0.4906], ["O", 0.1875, 0.7282, 0.1638], ["Nb", 0.1698, 0.0633, 0.6447], ["O", 0.2165, 0.0145, 0.9714], ["O", 0.6757, 0.1417, 0.7191], ["Nb", 0.5432, 0.5275, 0.0364], ["Nb", 0.3642, 0.8822, 0.4854], ["O", 0.6128, 0.6211, 0.176]]}, "run_times": ["r²SCAN and HSE06 on the channel's crystal in our DFT code (8 atoms): 8 s on 16 vCPUs (Intel Xeon).", "melt and quench of the insulator on the channel with PET-MAD, 10 runs (277 atoms): 1,302 to 1,869 s each on 16 vCPUs (AMD EPYC).", "r²SCAN relaxation of the stack in our DFT code, 10 runs (373 atoms): 352 to 1,340 s each on 16 vCPUs (AMD EPYC, Intel Xeon).", "melt, quench and vibrations of the glass with PET-MAD, on its energy's gradient, 6 runs (102 atoms): 2,019 to 2,619 s each on 4 vCPUs (Intel Xeon).", "r²SCAN relaxation of the glass in our DFT code, 6 runs (102 atoms): 209 to 854 s each on 16 vCPUs (AMD EPYC, Intel Xeon).", "levels of the glass in our DFT code, once with HSE06 and twice with dielectric-dependent PBE0, 6 runs (102 atoms): 302 to 811 s each on 16 vCPUs (AMD EPYC, Intel Xeon)."]}